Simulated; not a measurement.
{"formula": "MgB2H6", "space_group": "P1", "property": "band gap", "method": {"name": "HSE06, without phonons or spin–orbit coupling, but for the values that name the coupling", "program": "dft"}, "notes": ["Coordinates of k are in the reciprocal axes of the conventional cell."], "caution": "The crystal's structure or ground state is in some doubt; see the notes after the results.", "structure": {"cell": {"a": 7.566, "b": 7.892, "c": 8.718, "alpha": 91.42, "beta": 95.51, "gamma": 91.23}, "sites": [["Mg", "1a", 0, 0, 0], ["Mg", "1a", 0.0203, 0.4896, 0.7287], ["Mg", "1a", 0.5315, 0.806, 0.8695], ["Mg", "1a", 0.8503, 0.9618, 0.5017], ["B", "1a", 0.2312, 0.8456, 0.907], ["B", "1a", 0.2742, 0.6323, 0.8597], ["B", "1a", 0.6374, 0.8199, 0.6213], ["B", "1a", 0.7335, 0.8776, 0.0742], ["B", "1a", 0.8292, 0.6958, 0.634], ["B", "1a", 0.8647, 0.9687, 0.2332], ["B", "1a", 0.9514, 0.2326, 0.8376], ["B", "1a", 0.9775, 0.2065, 0.639], ["H", "1a", 0.0608, 0.0769, 0.6185], ["H", "1a", 0.0597, 0.3121, 0.5686], ["H", "1a", 0.0915, 0.2144, 0.9209], ["H", "1a", 0.0927, 0.8766, 0.8301], ["H", "1a", 0.1785, 0.5411, 0.9292], ["H", "1a", 0.2192, 0.8648, 0.0473], ["H", "1a", 0.2489, 0.6065, 0.7179], ["H", "1a", 0.3303, 0.9632, 0.8743], ["H", "1a", 0.423, 0.5729, 0.891], ["H", "1a", 0.5094, 0.7307, 0.6426], ["H", "1a", 0.5899, 0.885, 0.498], ["H", "1a", 0.636, 0.7652, 0.1137], ["H", "1a", 0.644, 0.9893, 0.0107], ["H", "1a", 0.651, 0.9426, 0.7138], ["H", "1a", 0.7648, 0.0572, 0.3014], ["H", "1a", 0.8133, 0.8091, 0.9715], ["H", "1a", 0.805, 0.5606, 0.5621], ["H", "1a", 0.8284, 0.2015, 0.567], ["H", "1a", 0.8354, 0.1306, 0.8642], ["H", "1a", 0.8625, 0.6707, 0.7726], ["H", "1a", 0.8926, 0.3657, 0.8867], ["H", "1a", 0.9353, 0.8577, 0.3137], ["H", "1a", 0.9714, 0.7557, 0.596], ["H", "1a", 0.9892, 0.07, 0.2159]], "relaxed_in": "r²SCAN", "starting_structure": "a calculated one from the Materials Project"}, "values": {"band_gap_eV": 6.55, "gap_type": "indirect", "valence_top_at": "zone-boundary point k = (−0.5, 0.5, 0.5)", "conduction_bottom_at": "Γ", "least_direct_gap_eV": 6.59, "least_direct_gap_at": "Γ", "band_gap_with_spin_orbit_eV": 6.55}, "ground_state": {"method": "r²SCAN", "program": "dft", "energy_above_hull_meV_per_atom": 44, "band_gap_eV": 6.07, "magnetic_order": "none"}, "notes_on_the_results": {"notes": ["Spin–orbit coupling doesn't change the gap in r²SCAN on this structure, and so is taken not to change HSE06's.", "The remaining notes are on the crystal's structure and ground state.", "Another structure of this formula, one from the Materials Project in space group P2_1/c, lies 5 meV per atom below the crystal."], "on_the_method": {"known_error": "In our tests on 19 crystals other than halides to which it gave over 6 eV, HSE06 missed the measured gap, mostly an edge of absorption, by 0.65 eV on average, and was usually too narrow."}}, "run_times": {"this_property": ["HSE06 single point with band energies (36 atoms, 12 k-points, bands at 9 k-points): 54 s on 16 vCPUs (Intel Xeon).", "r²SCAN+SOC single point with band energies (36 atoms, 3×3×3 k-mesh, with a search for the band edges over many further k-points): 2.2 min on 16 vCPUs (Intel Xeon).", "Together these used 50 vCPU-minutes.", "Of these, the runs added for a study of the band edges with spin–orbit coupling (methods run: r²SCAN+SOC) used 36 vCPU-minutes.", "A calculation may also rest on runs that weren't added for it."]}}